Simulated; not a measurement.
{"formula": "MgHgS2", "space_group": "R-3m", "property": "elastic stiffness", "method": {"name": "r²SCAN, from the stresses under strains of about 1% with the atoms relaxed, at 0 K", "program": "dft", "known_error": "In our tests of r²SCAN on semiconductors and insulators without moments, the bulk modulus was typically 6% from the measured one (167 crystals), and the shear modulus 4%, mostly too high (57)."}, "notes": ["The constants are the independent ones, in Voigt's notation, with x along a and y in the plane of a and b.", "The values leave out spin–orbit coupling.", "The remaining notes are on the crystal's structure and ground state.", "The gap in r²SCAN is typically 20 to 30% too narrow, by our tests."], "caution": "The crystal's structure or ground state is in some doubt; see the notes after the results.", "structure": {"cell": {"a": 3.943, "c": 21.51}, "sites": [["Mg", "3a", 0, 0, 0], ["Hg", "3b", 0, 0, 0.5], ["S", "6c", 0, 0, 0.3924]], "relaxed_in": "r²SCAN", "starting_structure": "a calculated one from the Alexandria database"}, "values": {"bulk_modulus_GPa": null, "shear_modulus_GPa": null, "young_modulus_GPa": null, "poisson_ratio": null, "elastically_stable": false, "elastic_constants_GPa": {"C11": 60.0, "C12": 25.6, "C13": 30.8, "C33": 207, "C44": -1.5, "C14": 5.6}, "density_g_per_cm3": 4.97}, "ground_state": {"method": "r²SCAN", "program": "dft", "energy_above_hull_meV_per_atom": 68, "magnetic_order": "none"}, "notes_on_the_results": {"notes": ["The crystal is mechanically unstable, and has no moduli: a strain in the proportions ε₁ = −0.1, ε₂ = 0.1, ε₄ = 1 lowers its energy.", "The remaining notes are on the crystal's structure and ground state.", "Another structure of this formula, one from Alexandria in space group Pna2_1, lies 33 meV per atom below the crystal."]}, "run_times": {"this_property": ["r²SCAN relaxation in a fixed cell for the elastic constants, 5 runs (4 atoms, 242 k-points): from 4 s (1 step) to 18 s (3 steps) on 4 vCPUs (AMD EPYC), summing to 61 s."]}}